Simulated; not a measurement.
{"formula": "BiMnO(PO4)", "space_group": "P2_1/c", "property": "electric field gradients and quadrupole couplings", "method": {"name": "r²SCAN+U (U = 1.7 eV on Mn)", "program": "dft", "known_error": "In our tests on 74 crystals, none a known magnet or with a U, 83 quadrupole couplings lay typically 10% from the measured ones, but small ones can be far off, and in four salts with nearly degenerate d orbitals Fe's Mössbauer splittings were mostly 1.6 to 3 times too large."}, "notes": ["The gradients are for atoms at rest. Vzz is the tensor's principal value of largest size. A coupling is the size of eQVzz/h, for the isotope's tabulated quadrupole moment Q (Stone, IAEA, INDC(NDS)-0833, 2021, and for Bi arXiv:2503.19488). A site's number counts its element's sites in the structure's order. The gradients are calculated with harder PAW data than usual, which can change the gradients at elements other than Bi by about a tenth.", "Spin–orbit coupling is left out, which can move the gradients at and beside Bi. In our tests it moved some heavy elements' by next to nothing, and Bi's in Bi₂Se₃ by over half.", "The gradients are those of the magnetic state, whose order, uneven filling of the orbitals or slight distortion can give a site a gradient or an asymmetry that the structure's symmetry forbids. Where it makes a site's atoms differ, the largest is given. An NQR line leaves out the hyperfine field of that order, which would split it.", "The remaining notes are on the crystal's structure and ground state.", "In our tests on oxides of divalent Mn or Ni, the gap in r²SCAN with a U was mostly too narrow, by up to 1.8 eV.", "With spin–orbit coupling a gap in r²SCAN+U is usually too narrow, so it needn't be nearer the real one than the gap without.", "r²SCAN+U can choose the wrong magnetic order, or give one to a crystal that really has none."], "caution": "Some of these results are doubtful; see the notes after them.", "values": {"sites": {"Bi": {"Vzz_1e21_V_per_m2": -69.0, "asymmetry": 0.5, "Vzz_axis": "at 17° to its shortest bond (to O)", "isotope": "209Bi", "quadrupole_coupling_size_MHz": 704, "highest_NQR_line_MHz": 115}, "Mn": {"Vzz_1e21_V_per_m2": -2.76, "asymmetry": 0.93, "isotope": "55Mn", "quadrupole_coupling_size_MHz": 22.1, "highest_NQR_line_MHz": 5.9}, "P": {"Vzz_1e21_V_per_m2": -0.74, "asymmetry": 0.26}, "O1": {"Vzz_1e21_V_per_m2": 8.3, "asymmetry": 0.1, "isotope": "17O", "quadrupole_coupling_size_MHz": 5.14, "highest_NQR_line_MHz": 1.54}, "O2": {"Vzz_1e21_V_per_m2": 5.14, "asymmetry": 0.61, "isotope": "17O", "quadrupole_coupling_size_MHz": 3.18, "highest_NQR_line_MHz": 0.898}, "O3": {"Vzz_1e21_V_per_m2": 8.85, "asymmetry": 0.72, "isotope": "17O", "quadrupole_coupling_size_MHz": 5.48, "highest_NQR_line_MHz": 1.52}, "O4": {"Vzz_1e21_V_per_m2": 8.22, "asymmetry": 0.52, "isotope": "17O", "quadrupole_coupling_size_MHz": 5.09, "highest_NQR_line_MHz": 1.46}, "O5": {"Vzz_1e21_V_per_m2": 8.5, "asymmetry": 0.55, "isotope": "17O", "quadrupole_coupling_size_MHz": 5.26, "highest_NQR_line_MHz": 1.5}}}, "structure": {"cell": {"a": 5.37, "b": 11.371, "c": 7.634, "beta": 112.29}, "sites": [["Bi", "4e", 0.0643, 0.0969, 0.1861], ["Mn", "4e", 0.4432, 0.0896, 0.8119], ["P", "4e", 0.1867, 0.6501, 0.9795], ["O", "4e", 0.1198, 0.172, 0.5991], ["O", "4e", 0.2347, 0.0232, 0.9852], ["O", "4e", 0.27, 0.5783, 0.838], ["O", "4e", 0.2709, 0.5823, 0.1677], ["O", "4e", 0.3179, 0.727, 0.5078]], "relaxed_in": "r²SCAN+U (U = 1.7 eV on Mn)", "starting_structure": "a measured one from the Crystallography Open Database"}, "ground_state": {"method": "r²SCAN+U", "program": "dft", "energy_above_hull_meV_per_atom": 0, "magnetic_order": "antiferromagnetic"}, "notes_on_the_results": {"notes": ["By Löwdin's projections, Bi's p orbital along the axis of Vzz holds 0.64 electrons, and the two across it 0.48 each on average. These counts move charge from anions to cations, so they compare only between sites with like neighbours, and to about 0.03 electron. In our tests an imbalance of under 0.2 electron followed the gradient poorly.", "Where the asymmetry is near 1, Vzz's sign and axis say little.", "The remaining notes are on the crystal's structure and ground state.", "The ground state's band edges weren't searched for again with spin–orbit coupling, so its gap with that may be too wide."]}, "run_times": {"this_property": ["r²SCAN+U single point with electric field gradients (64 atoms, 48 k-points, spin-polarised, 800 eV cutoff): 2.1 min on 32 vCPUs (AMD EPYC).", "r²SCAN+U single point (64 atoms, 48 k-points, spin-polarised): 2.0 min on 16 vCPUs (AMD EPYC).", "Together these used 98 vCPU-minutes."]}}